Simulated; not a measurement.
{"formula": "Li4Be3(PO4)3Cl", "space_group": "P-43n", "property": "refractive index and optical absorption", "method": {"name": "r²SCAN by independent particles, moved to HSE06's gap, without excitons, local fields, phonons or spin–orbit coupling", "program": "dft", "known_error": "In our tests on 54 crystals with direct gaps over 1.2 eV, it missed the refractive index measured below the gap by 3% on average, while Abbe numbers were about a quarter too high, and absorption near the edge was often only half the measured."}, "notes": ["The onsets share the error of HSE06's gap. In our tests on 19 crystals other than halides to which it gave over 6 eV, HSE06 missed the measured gap, mostly an edge of absorption, by 0.65 eV on average, and was usually too narrow.", "The remaining notes are on the crystal's structure and ground state.", "The gap in r²SCAN is typically 20 to 30% too narrow, by our tests."], "values": {"refractive_index_at_long_wavelengths": 1.55, "electronic_permittivity": 2.41, "refractive_index_at_589_nm": 1.56, "abbe_number": 85, "onset_of_direct_absorption_at_1_per_μm_eV": 8.35, "onset_above_band_gap_eV": 0.18, "onset_of_direct_absorption_at_10_per_μm_eV": 9.37, "direct_absorption_at_589_nm_per_μm": 0, "efficiency_of_an_ideal_solar_cell_0.5_μm_thick_by_direct_absorption_percent": 0.0}, "structure": {"cell": {"a": 8.013}, "sites": [["Li", "8e", 0.1745, 0.1745, 0.1745], ["Be", "6c", 0.25, 0.5, 0], ["P", "6d", 0.25, 0, 0.5], ["O", "24i", 0.085, 0.3649, 0.6434], ["Cl", "2a", 0, 0, 0]], "relaxed_in": "r²SCAN", "starting_structure": "a measured one from the Crystallography Open Database"}, "ground_state": {"method": "r²SCAN", "program": "dft", "energy_above_hull_meV_per_atom": 0, "magnetic_order": "none"}, "notes_on_the_results": {"notes": ["Every transition is moved up by 1.09 eV, which makes the least direct gap 8.17 eV, as in HSE06. That is also its band gap.", "The transition across r²SCAN's least direct gap, at Γ, is forbidden or nearly so: its Kane energy 2|p|²/m is under 0.01 eV. The first transition at that point whose mean Kane energy is 1 eV or more lies 0.06 eV higher.", "Up to 15 eV, the mean ε₂, smoothed, has peaks of 3.5 at 11.6 eV, 3.5 at 12.6 eV and 3.2 at 13.8 eV."]}, "run_times": {"this_property": ["HSE06 single point with band energies (46 atoms, 3×3×3 k-mesh, bands at 3 k-points): 59 s on 16 vCPUs (AMD EPYC).", "r²SCAN single point with independent-particle optics, 2 runs (46 atoms, 32 k-points): 39 s (1 k-point for the optics, 91 empty bands) and 12 min (135 empty bands) on 4 vCPUs (AMD EPYC).", "Together these used 67 vCPU-minutes."]}}